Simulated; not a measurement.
{"series": "Crystals of M(NO3)4 (NO3 is O=[N+]([O-])[O-])", "what_changes": "the metal M, or the crystal's form", "about": "These values are gathered from the members' own records, and the series may have further members that aren't given here. A pair of members is compared in the methods that have both. The methods disagree on it if two put it in opposite orders, each by more than any stated margin, and it's otherwise too close to tell if one is within that margin. Signs are counted likewise. A percentage is null where the mean size is within the margin. Agreement between methods doesn't show that they're right.", "quantities": [{"quantity": "the static energy of sublimation, in kJ/mol", "methods_and_checks": ["Plane-wave PAW DFT in VASP 6.6.1, at 520 eV, without spin–orbit coupling. rev-vdW-DF2 relaxed the crystal, with its cell and in its starting symmetry unless a mode at Γ proved clearly unstable, and the free molecule. r²SCAN-D4, r²SCAN+rVV10 and, in all but the dearest crystals, PBE0-D4 are single points on those structures. The compound is taken to stay this crystal and to evaporate whole: melting, other crystal forms, the loss of a ligand and decomposition weren't calculated, so a value doesn't show that it can be sublimed. In a check against measurements, rev-vdW-DF2 met our marks for enthalpies and temperatures, but missed our mark for changes between like compounds. They're mostly halides, carbonyls, cyclopentadienyls and β-diketonates, with no amide or alkoxide. Some vibrations, single points and gases' shapes were redone after its first scores. On 69 measured crystals the enthalpy's mean error was 13% in rev-vdW-DF2, 13% in r²SCAN-D4, 19% in r²SCAN+rVV10 and 11% in PBE0-D4, with biases of +8%, +3%, +17% and +3%. Part of that is the measurements', as two of one compound differ by 13% on average, in the 39 that have several. In rev-vdW-DF2 the change between 92 like pairs was off by 14 kJ/mol (81% of its mean size), with the right sign in 40 of the 53 changes of 10 kJ/mol or more. On 29, the kelvins at which a measured pressure is reached were off by 8%, 12%, 8% and 12%, in that order of methods, and the pressures by a mean 1.0, 1.6, 1.0 and 1.7 powers of ten. For the 16 metal-organics, hypothetical packings included, log10 of the calculated pressure over the measured one averaged +1.2, +1.9, +0.1 and +2.4, and 9 M(acac)3's entropies of sublimation were 12 to 20% too high, which r²SCAN+rVV10's high enthalpies offset. Hypothetical packings were off by 24% in 25 enthalpies and 15% in 6 temperatures, in rev-vdW-DF2. The worst temperature, ZrBr4's, was off by -44%."], "members": [{"member": "Ti(NO3)4 in P2_1/c, COD 1537326", "rev-vdW-DF2": 75.5, "r²SCAN-D4": 76.2, "r²SCAN+rVV10": 93.4, "PBE0-D4": 67.9}, {"member": "Zr(NO3)4 in P2_1/c, hypothetical, packed as its analogue in COD 1537326", "rev-vdW-DF2": 83.4, "r²SCAN-D4": 83.2, "r²SCAN+rVV10": 102.7, "PBE0-D4": 74.2}, {"member": "Sn(NO3)4 in P2_1/c, COD 1528510", "rev-vdW-DF2": 82.2, "r²SCAN-D4": 84.3, "r²SCAN+rVV10": 100.1, "PBE0-D4": 78.1}, {"member": "Hf(NO3)4 in P2_1/c, hypothetical, packed as its analogue in COD 1537326", "rev-vdW-DF2": 83.0, "r²SCAN-D4": 81.3, "r²SCAN+rVV10": 101.7, "PBE0-D4": 72.7}], "agreement": {"margin": 2.0, "all methods": {"on_each_member's_sign": {"agree": 4, "disagree": 0}, "on_each_pair's_order": {"agree": 3, "disagree": 1, "too_close_to_tell": 2}}, "r²SCAN-D4 against rev-vdW-DF2": {"on_each_member's_sign": {"agree": 4, "disagree": 0}, "on_each_pair's_order": {"agree": 3, "disagree": 0, "too_close_to_tell": 3}, "mean_difference": 0.225, "mean_absolute_difference_as_percent_of_the_mean_size": 1.5, "mean_absolute_difference_in_changes_between_members_as_percent_of_their_mean_size": 50.2}, "r²SCAN+rVV10 against rev-vdW-DF2": {"on_each_member's_sign": {"agree": 4, "disagree": 0}, "on_each_pair's_order": {"agree": 3, "disagree": 0, "too_close_to_tell": 3}, "mean_difference": 18.4, "mean_absolute_difference_as_percent_of_the_mean_size": 22.8, "mean_absolute_difference_in_changes_between_members_as_percent_of_their_mean_size": 20.4}, "PBE0-D4 against rev-vdW-DF2": {"on_each_member's_sign": {"agree": 4, "disagree": 0}, "on_each_pair's_order": {"agree": 3, "disagree": 0, "too_close_to_tell": 3}, "mean_difference": -7.8, "mean_absolute_difference_as_percent_of_the_mean_size": 9.6, "mean_absolute_difference_in_changes_between_members_as_percent_of_their_mean_size": 82.4}}}, {"quantity": "the temperature at which the crystal's vapour pressure is 133 Pa, in K", "methods_and_checks": ["Plane-wave PAW DFT in VASP 6.6.1, at 520 eV, without spin–orbit coupling. rev-vdW-DF2 relaxed the crystal, with its cell and in its starting symmetry unless a mode at Γ proved clearly unstable, and the free molecule. r²SCAN-D4, r²SCAN+rVV10 and, in all but the dearest crystals, PBE0-D4 are single points on those structures. The compound is taken to stay this crystal and to evaporate whole: melting, other crystal forms, the loss of a ligand and decomposition weren't calculated, so a value doesn't show that it can be sublimed. Every method shares rev-vdW-DF2's harmonic vibrations. The crystal has no thermal expansion or disorder, which overstates the entropy of sublimation and the pressure. The gas is ideal, with one conformer and any mirror image. Above its melting point the real pressure is the liquid's, which is lower. In a check against measurements, rev-vdW-DF2 met our marks for enthalpies and temperatures, but missed our mark for changes between like compounds. They're mostly halides, carbonyls, cyclopentadienyls and β-diketonates, with no amide or alkoxide. Some vibrations, single points and gases' shapes were redone after its first scores. On 69 measured crystals the enthalpy's mean error was 13% in rev-vdW-DF2, 13% in r²SCAN-D4, 19% in r²SCAN+rVV10 and 11% in PBE0-D4, with biases of +8%, +3%, +17% and +3%. Part of that is the measurements', as two of one compound differ by 13% on average, in the 39 that have several. In rev-vdW-DF2 the change between 92 like pairs was off by 14 kJ/mol (81% of its mean size), with the right sign in 40 of the 53 changes of 10 kJ/mol or more. On 29, the kelvins at which a measured pressure is reached were off by 8%, 12%, 8% and 12%, in that order of methods, and the pressures by a mean 1.0, 1.6, 1.0 and 1.7 powers of ten. For the 16 metal-organics, hypothetical packings included, log10 of the calculated pressure over the measured one averaged +1.2, +1.9, +0.1 and +2.4, and 9 M(acac)3's entropies of sublimation were 12 to 20% too high, which r²SCAN+rVV10's high enthalpies offset. Hypothetical packings were off by 24% in 25 enthalpies and 15% in 6 temperatures, in rev-vdW-DF2. The worst temperature, ZrBr4's, was off by -44%."], "members": [{"member": "Ti(NO3)4 in P2_1/c, COD 1537326", "rev-vdW-DF2": 273.0, "r²SCAN-D4": 276.0, "r²SCAN+rVV10": 343.0, "PBE0-D4": 243.0}, {"member": "Zr(NO3)4 in P2_1/c, hypothetical, packed as its analogue in COD 1537326", "rev-vdW-DF2": 291.0, "r²SCAN-D4": 290.0, "r²SCAN+rVV10": 364.0, "PBE0-D4": 257.0}, {"member": "Sn(NO3)4 in P2_1/c, COD 1528510", "rev-vdW-DF2": 295.0, "r²SCAN-D4": 303.0, "r²SCAN+rVV10": 364.0, "PBE0-D4": 279.0}, {"member": "Hf(NO3)4 in P2_1/c, hypothetical, packed as its analogue in COD 1537326", "rev-vdW-DF2": 293.0, "r²SCAN-D4": 286.0, "r²SCAN+rVV10": 364.0, "PBE0-D4": 254.0}], "agreement": {"margin": 5.0, "all methods": {"on_each_member's_sign": {"agree": 4, "disagree": 0}, "on_each_pair's_order": {"agree": 3, "disagree": 0, "too_close_to_tell": 3}}, "r²SCAN-D4 against rev-vdW-DF2": {"on_each_member's_sign": {"agree": 4, "disagree": 0}, "on_each_pair's_order": {"agree": 3, "disagree": 0, "too_close_to_tell": 3}, "mean_difference": 0.75, "mean_absolute_difference_as_percent_of_the_mean_size": 1.6, "mean_absolute_difference_in_changes_between_members_as_percent_of_their_mean_size": 72.1}, "r²SCAN+rVV10 against rev-vdW-DF2": {"on_each_member's_sign": {"agree": 4, "disagree": 0}, "on_each_pair's_order": {"agree": 3, "disagree": 0, "too_close_to_tell": 3}, "mean_difference": 70.8, "mean_absolute_difference_as_percent_of_the_mean_size": 24.6, "mean_absolute_difference_in_changes_between_members_as_percent_of_their_mean_size": 19.1}, "PBE0-D4 against rev-vdW-DF2": {"on_each_member's_sign": {"agree": 4, "disagree": 0}, "on_each_pair's_order": {"agree": 3, "disagree": 0, "too_close_to_tell": 3}, "mean_difference": -29.8, "mean_absolute_difference_as_percent_of_the_mean_size": 10.3, "mean_absolute_difference_in_changes_between_members_as_percent_of_their_mean_size": 107.4}}}]}